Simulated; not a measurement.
{"formula": "TlICl", "space_group": "I4/mmm", "property": "spin–orbit splittings at the band edges", "method": {"name": "r²SCAN with spin–orbit coupling", "program": "dft", "known_error": "In our tests on 11 semiconductors with no atom heavier than tellurium, r²SCAN's split-off energies were typically 5% under the measured ones (in Carrier and Wei, arXiv:cond-mat/0403409), while its gaps are usually too narrow, and its spin splittings have had only one test against measurement (Sakano et al., arXiv:1205.3005)."}, "notes": ["The bands, and so the gap, were made self-consistent with spin–orbit coupling, with no atom moved.", "The crystal has an inversion, which with time reversal keeps every level twofold, so no band's spins are split.", "Coordinates of k are in the reciprocal axes of the conventional cell.", "The remaining notes are on the crystal's structure and ground state.", "The gap of a halide in r²SCAN+rVV10 is typically 25 to 35% too narrow, by our tests.", "With spin–orbit coupling a gap in r²SCAN+rVV10 is usually too narrow, so it needn't be nearer the real one than the gap without."], "structure": {"cell": {"a": 4.382, "c": 22.303}, "sites": [["Tl", "4e", 0, 0, 0.1652], ["I", "4e", 0, 0, 0.4383], ["Cl", "4e", 0, 0, 0.3014]], "relaxed_in": "r²SCAN+rVV10", "starting_structure": "a calculated one, made by putting other elements into a structure from the Materials Project or the Crystallography Open Database and relaxing it with the learned potential PET-OMat"}, "values": {"r²SCAN_gap_without_the_coupling_eV": 1.79, "r²SCAN_gap_with_the_coupling_eV": 1.58, "valence_top_at": "zone-boundary point k = (0, 0, 1)", "conduction_bottom_at": "Γ", "valence_spin_splitting_meV": 0, "valence_spin_splitting_coefficient_α_eV_Å": 0, "conduction_spin_splitting_meV": 0, "conduction_spin_splitting_coefficient_α_eV_Å": 0}, "ground_state": {"method": "r²SCAN+rVV10", "program": "dft", "energy_above_hull_meV_per_atom": 14, "magnetic_order": "none"}, "notes_on_the_results": {"notes": ["Without the coupling, neither edge is a threefold level that lies clear of the other bands, so no split-off energy is given."]}, "run_times": {"this_property": ["r²SCAN single point, 2 runs (6 atoms): 5 s (49 k-points) and 11 s (243 k-points) on 4 vCPUs (AMD EPYC).", "r²SCAN single point with band energies, 2 runs (6 atoms, 49 k-points): 9 s (bands at 16 k-points) and 11 s (bands at 47 k-points) on 4 vCPUs (AMD EPYC).", "r²SCAN+SOC single point with band energies (6 atoms, 49 k-points, with a search for the band edges over many further k-points): 8 s on 16 vCPUs (AMD EPYC).", "Together these used 4.5 vCPU-minutes."]}}